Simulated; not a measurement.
{"formula": "RbYPo2", "space_group": "R-3m", "property": "electric field gradients and quadrupole couplings", "method": {"name": "r²SCAN+rVV10", "program": "dft", "known_error": "In our tests on 74 crystals, 83 quadrupole couplings of various elements lay typically 10% from the measured ones, and within 25% four times in five, though small ones can be far off."}, "notes": ["The gradients are for atoms at rest. Vzz is the tensor's principal value of largest size. A coupling is the size of eQVzz/h, for the isotope's tabulated quadrupole moment Q (Stone, IAEA, INDC(NDS)-0833, 2021).", "Spin–orbit coupling is left out, which can move the gradients at and beside Po. In our tests it moved some heavy elements' by next to nothing, and Bi's in Bi₂Se₃ by over half.", "We haven't compared a gradient at Po with measurement, so the known error doesn't cover it.", "The remaining notes are on the crystal's structure and ground state.", "Nearly all the compounds of Po from which the hull is built are copies of like elements' compounds, so a missing competing phase is likelier than usual.", "Without spin–orbit coupling, the gap in r²SCAN+rVV10 of a compound of Pb, Bi or Po can be far wider than the real one, as it is in PbTe and Bi₂Te₃.", "With spin–orbit coupling a gap in r²SCAN+rVV10 is usually too narrow, so it needn't be nearer the real one than the gap without."], "values": {"sites": {"Rb": {"Vzz_1e21_V_per_m2": -2.98, "asymmetry": 0.0, "Vzz_axis": "along c", "isotope": "87Rb", "quadrupole_coupling_size_MHz": 9.6, "highest_NQR_line_MHz": 4.8}, "Y": {"Vzz_1e21_V_per_m2": -0.025, "asymmetry": 0.0}, "Po": {"Vzz_1e21_V_per_m2": -0.54, "asymmetry": 0.0}}}, "structure": {"cell": {"a": 4.586, "c": 25.856}, "sites": [["Rb", "3a", 0, 0, 0], ["Y", "3b", 0, 0, 0.5], ["Po", "6c", 0, 0, 0.2349]], "relaxed_in": "r²SCAN+rVV10", "starting_structure": "a guess, made by putting other elements into another crystal's structure, with its cell estimated from like compounds, by learned potentials and a fit to DFT's volumes"}, "ground_state": {"method": "r²SCAN+rVV10", "program": "dft", "energy_above_hull_meV_per_atom": 0, "magnetic_order": "none"}, "run_times": {"this_property": ["r²SCAN+rVV10 single point with electric field gradients (4 atoms, 256 k-points): 18 s on 4 vCPUs (Intel Xeon)."]}}